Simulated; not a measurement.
{"material": "amorphous Ge₂₂Se₄₀Te₃₈", "family": "selector and phase-change alloys", "design": {"base": "Ge", "second": "Se", "second_percent": 40, "third": "Te", "third_percent": 38, "fourth": null, "fourth_percent": 0}, "nominal_atomic_percent": {"Ge": 22.0, "Se": 40.0, "Te": 38.0}, "method": "One cell of this glass, which learned potentials quenched from the melt and DFT then relaxed. One cell's values scatter about the glass's. The melts were cooled under a load, which was chosen to bring six trial glasses near their measured densities. So fast a quench leaves more disorder than a real glass has, and the composition may really crystallise or unmix. VASP then calculated the cells in r²SCAN+rVV10 at one k-point, without spin. A cell counts as relaxed if no force is over 0.15 eV/Å. A learned potential proposes how the ions follow a strain or a field, and directions in which it slides are pinned. That can leave one cell's modulus a fifth too high. The moduli are Voigt's averages, an upper bound. Neighbours are counted within 0.4 Å of the sum of their covalent radii but not across four-membered rings, and their means are over the atoms. The mean bond length averages each kind of bond's median. The formation energy is from the elements' crystals and molecules, whose runs had their own cutoff and k-meshes, with no correction. The electrons' responses are plain r²SCAN's. The spectrum is of independent electrons on a finer mesh, with the empty bands raised by HSE06's shift. Tauc's line is fitted where α is 100,000 to 400,000 per cm. The index is at 1550 nm, from that spectrum alone. The index leaves out the defects' absorption, below the Tauc gap or under 0.25 eV in r²SCAN. A nearly gapless cell's index can be a fifth from the others'.", "check_against_measurements": {"summary": "Against measurements on chalcogenide films and glasses, this method's mean error, and its root-mean-square error in a change, were: density 3% low and 4% (32 cases, and 1 with no value); Young's modulus 14% low and 20% (32 cases); index 7% high and 11% (18 cases); dielectric constant κ 4% high and 24% (8 cases, and 2 with no value); Tauc gap 22% low and 29% (27 cases). Over amorphous materials of all sorts, they were 1% high and 2% for 50 bond lengths, and 1% high and 13% for 53 coordination numbers. Between like materials the Tauc gap did no better than predicting no change. There were too few cases to judge dielectric constant κ. No formation energy or thermal conductivity was compared.", "properties": {"density": {"bar": "met", "least_change_taken_as_resolved": "10%"}, "Young's modulus": {"bar": "missed, with an error in a change of 20%, against a bar of 13% and 44% for predicting no change", "least_change_taken_as_resolved": "22%"}, "refractive index": {"bar": "missed, with an error in a change of 11%, against a bar of 3.5% and 22% for predicting no change", "least_change_taken_as_resolved": "13%"}, "mean bond length": {"bar": "missed, with an error in a change of 2.7% among films, against a bar of 2% and 22% for predicting no change", "least_change_taken_as_resolved": "4%"}, "mean coordination number": {"bar": "missed, with an error in a change of 13% (15% among films), against a bar of 10% and 69% for predicting no change", "least_change_taken_as_resolved": "17%"}}, "failed": {"Tauc gap, between like materials": "an error in a change of 29%, against a bar of 9% and 24% for predicting no change"}}, "atoms_in_the_cell": {"Ge": 22, "Se": 40, "Te": 38}, "density_g_per_cm3": 4.783, "youngs_modulus_gpa": 15.109, "mean_coordination": 2.46, "mean_bond_length_angstrom": 2.515, "formation_energy_ev_per_atom": -0.079, "static_dielectric_constant": 13.181, "refractive_index": 3.032, "tauc_gap_ev": 1.154, "bulk_modulus_gpa": 12.69, "shear_modulus_gpa": 5.804, "electronic_dielectric_constant": 8.588, "hse06_gap_between_levels_at_gamma_ev": 1.288, "failures": [], "structure_from_the_learned_potential": {"cubic_cell_side_angstrom": 14.926, "positions_angstrom": {"Ge": [[8.98, 10.398, 2.107], [5.533, 6.689, 14.782], [4.555, 7.982, 2.463], [5.891, 4.375, 12.825], [13.441, 5.937, 13.313], [0.158, 12.33, 2.518], [4.713, 4.36, 9.167], [13.197, 2.662, 12.346], [12.489, 9.52, 1.679], [2.834, 6.6, 7.329], [13.824, 6.207, 1.455], [7.694, 8.247, 4.581], [8.575, 11.79, 11.112], [13.768, 12.726, 5.211], [9.253, 7.726, 7.27], [1.517, 6.648, 3.976], [11.327, 4.887, 7.256], [14.793, 14.778, 12.581], [10.81, 2.974, 9.668], [7.226, 9.97, 9.144], [10.265, 2.866, 4.208], [10.577, 10.937, 13.946]], "Se": [[6.603, 10.485, 11.396], [13.323, 13.793, 3.143], [14.816, 4.367, 12.151], [9.308, 4.352, 8.413], [5.03, 5.709, 1.981], [14.92, 7.314, 14.583], [10.994, 3.602, 11.997], [10.493, 10.508, 11.63], [1.753, 11.605, 11.447], [11.469, 8.834, 14.602], [3.393, 5.738, 5.12], [12.826, 3.54, 8.512], [8.668, 8.054, 2.439], [8.363, 11.067, 14.857], [4.088, 5.945, 13.023], [1.196, 5.045, 8.115], [8.366, 13.815, 12.286], [5.458, 9.834, 7.619], [12.297, 4.865, 0.203], [5.424, 8.99, 4.436], [5.344, 8.984, 0.431], [8.043, 11.932, 3.71], [7.954, 6.252, 5.864], [8.906, 9.717, 6.008], [12.571, 7.537, 2.987], [11.732, 4.58, 4.935], [2.241, 8.447, 2.552], [14.602, 10.447, 1.121], [11.582, 7.252, 7.453], [11.138, 11.183, 2.671], [6.496, 3.719, 10.617], [13.809, 14.413, 6.926], [8.643, 11.858, 8.744], [0.464, 4.902, 2.695], [8.399, 7.918, 9.452], [12.151, 11.071, 5.655], [10.056, 0.766, 9.472], [0.985, 11.819, 4.706], [4.781, 6.686, 8.671], [13.67, 0.978, 10.728]], "Te": [[2.354, 3.755, 10.068], [3.604, 10.62, 9.39], [7.754, 0.012, 5.878], [5.666, 12.134, 2.82], [11.601, 1.837, 2.252], [2.715, 2.497, 13.19], [2.439, 14.827, 12.255], [5.886, 14.332, 1.06], [8.344, 2.818, 0.75], [7.807, 5.824, 13.88], [13.797, 1.313, 14.508], [6.626, 1.182, 8.103], [1.255, 7.695, 10.94], [5.392, 3.323, 6.83], [11.88, 13.148, 14.428], [14.068, 12.304, 12.746], [8.066, 4.013, 3.242], [5.182, 12.682, 13.844], [13.157, 10.606, 7.984], [3.008, 2.345, 2.701], [1.668, 13.66, 8.069], [12.581, 13.133, 8.844], [13.751, 8.996, 11.082], [10.769, 14.61, 11.794], [3.112, 11.579, 0.356], [1.767, 8.939, 7.025], [2.865, 1.017, 6.86], [1.656, 13.843, 1.034], [12.013, 6.877, 11.35], [4.286, 13.249, 9.049], [5.269, 2.332, 14.41], [5.374, 1.365, 3.828], [10.3, 0.995, 6.029], [9.33, 0.363, 1.618], [14.714, 7.637, 5.617], [4.333, 14.041, 5.021], [2.272, 9.521, 12.788], [1.234, 2.012, 4.862]]}}, "structure_relaxed_by_dft": {"cubic_cell_side_angstrom": 14.94, "positions_angstrom": {"Ge": [[9.031, 10.363, 2.034], [5.581, 6.735, 14.687], [4.619, 7.956, 2.399], [5.831, 4.365, 12.764], [13.533, 5.964, 13.179], [14.797, 12.407, 2.667], [4.686, 4.38, 8.98], [13.262, 2.679, 12.205], [12.519, 9.447, 1.643], [2.848, 6.718, 7.188], [13.924, 6.138, 1.33], [7.709, 8.195, 4.502], [8.642, 11.809, 11.09], [13.678, 12.625, 5.519], [9.206, 7.694, 7.227], [1.489, 6.685, 3.862], [11.266, 4.855, 7.182], [0.076, 14.9, 12.381], [10.794, 2.922, 9.596], [7.258, 9.97, 9.141], [10.328, 2.771, 4.102], [10.755, 10.973, 13.904]], "Se": [[6.667, 10.512, 11.398], [13.039, 13.766, 3.512], [14.923, 4.361, 12.08], [9.256, 4.234, 8.299], [5.094, 5.699, 1.869], [0.053, 7.33, 14.503], [11.046, 3.605, 11.912], [10.624, 10.589, 11.562], [2.404, 11.847, 11.836], [11.552, 8.82, 14.536], [3.262, 5.625, 5.063], [12.784, 3.493, 8.402], [8.679, 8.014, 2.351], [8.526, 11.133, 14.793], [4.078, 5.98, 12.974], [1.05, 5.612, 8.336], [8.47, 13.827, 12.311], [5.448, 9.898, 7.618], [12.371, 4.865, 0.029], [5.424, 8.898, 4.415], [5.419, 9.02, 0.409], [8.099, 11.851, 3.655], [7.968, 6.209, 5.8], [8.852, 9.69, 5.968], [12.645, 7.424, 2.884], [11.604, 4.637, 4.856], [2.306, 8.438, 2.424], [14.603, 10.518, 1.21], [11.544, 7.208, 7.415], [11.185, 11.044, 2.716], [6.289, 3.55, 10.546], [13.825, 14.147, 7.391], [8.702, 11.844, 8.712], [0.498, 4.86, 2.645], [8.381, 7.882, 9.433], [12.121, 10.916, 5.907], [10.171, 0.671, 9.443], [0.897, 11.912, 4.769], [4.825, 6.699, 8.512], [13.701, 0.947, 10.597]], "Te": [[2.25, 3.759, 9.696], [3.725, 10.667, 9.423], [7.716, 0.044, 5.725], [5.723, 12.155, 2.731], [11.889, 1.964, 2.195], [2.696, 2.344, 14.028], [2.531, 0.703, 11.79], [6.277, 14.251, 0.977], [8.657, 2.897, 0.525], [7.81, 5.89, 13.653], [13.918, 1.31, 14.348], [6.838, 1.162, 8.07], [1.545, 8.021, 10.912], [5.406, 3.15, 6.777], [12.19, 13.092, 14.34], [14.72, 12.348, 12.811], [8.019, 3.624, 3.126], [4.694, 13.056, 13.893], [13.103, 10.271, 8.229], [1.082, 1.073, 3.639], [1.696, 13.612, 8.555], [12.494, 12.773, 9.169], [13.935, 9.148, 11.271], [10.862, 14.611, 11.811], [3.045, 11.906, 0.764], [1.974, 9.097, 6.746], [2.821, 1.025, 7.402], [1.238, 14.044, 1.165], [12.236, 6.985, 11.171], [4.493, 13.321, 9.11], [5.412, 2.354, 14.472], [3.793, 1.384, 3.442], [10.345, 0.823, 5.83], [9.807, 0.463, 1.168], [14.791, 7.891, 5.457], [4.196, 14.383, 5.322], [2.473, 9.56, 12.993], [0.861, 2.451, 6.105]]}}, "run_times": ["melt and quench on a learned NEP in LAMMPS, and an anneal on PET-MAD-S 1.6, 6 runs (100 atoms): 966 to 1,017 s each on 4 vCPUs (AMD EPYC).", "r²SCAN+rVV10 relaxation in VASP, 6 runs (100 atoms): 871 to 1,940 s each on 16 vCPUs (AMD EPYC, Intel Xeon).", "r²SCAN response to a field in VASP, 3 runs (100 atoms): 2,107 to 3,896 s each on 16 vCPUs (AMD EPYC).", "r²SCAN+rVV10 force constants in VASP, 3 runs (100 atoms): 523 to 1,070 s each on 16 vCPUs (AMD EPYC).", "r²SCAN+rVV10 elastic constants in VASP, 6 runs (100 atoms): 770 to 1,974 s each on 16 vCPUs (AMD EPYC, Intel Xeon).", "HSE06 levels in VASP, 4 runs (100 atoms): 160 to 457 s each on 16 vCPUs (AMD EPYC, Intel Xeon).", "r²SCAN optical spectrum in VASP, 4 runs (100 atoms): 607 to 974 s each on 16 vCPUs (AMD EPYC, Intel Xeon).", "r²SCAN response to a field in VASP, with no result: 5,461 s on 16 vCPUs (AMD EPYC)."]}